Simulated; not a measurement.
{"formula": "Bi8Se3", "space_group": "R-3m", "property": "surface energy and work function", "of": {"face": "(0 1 -1 2)", "terminations": ["Bi, with Bi at 0.26 Å and Se at 0.66 Å beneath it as cut", "Bi, with Bi at 0.30 Å and Se at 0.58 Å beneath it as cut"]}, "method": {"name": "r²SCAN+rVV10 on a slab", "program": "dft", "known_error": "In our r²SCAN tests, work functions were 0.2 eV too low on average and up to 0.7 (37 faces of 16 crystals), and five elements' mean surface energies within 21% of measurement; compounds' are untested."}, "notes": ["The surface stress is rough: in our test on one face of a metal, it went from 0.8 to 1.9 N/m with the mesh and the thickness.", "Layers, chains or molecules can stay where the learned potential left them, with forces under the limit, so the outer atoms' moves are unsure.", "The cut breaks 5.3 Bi–Se (2.91 to 3.09 Å) and 3.2 Bi–Bi (3.03 Å) bonds per nm², besides 3.2 Bi–Bi (3.62 Å) and 3.2 Bi–Se (3.49 Å) contacts, for the two new faces together.", "The slab's two sides differ, so its energy and stress are their means, and any pair of numbers is in the order of the terminations.", "The slab is bare and stoichiometric. A learned potential (PET-OMat) chose its cut and starting positions, from which r²SCAN+rVV10 relaxed it, with its middle held. A reconstruction may have been missed, and no other thickness was tried.", "The values leave out spin–orbit coupling."], "caution": "The crystal's structure or ground state is in some doubt; see the notes after the results.", "values": {"mean_surface_energy_J_per_m2": 0.56, "work_function_eV": [4.26, 4.15], "mean_tensile_surface_stress_averaged_over_directions_N_per_m": 0.8, "outer_atoms_move_out_from_slab_middle_A": [{"Bi": -0.23}, {"Bi": -0.14}]}, "structure": {"cell": {"a": 4.368, "c": 64.606}, "sites": [["Bi", "6c", 0, 0, 0.0873], ["Bi", "6c", 0, 0, 0.1797], ["Bi", "6c", 0, 0, 0.3609], ["Bi", "6c", 0, 0, 0.4467], ["Se", "3a", 0, 0, 0], ["Se", "6c", 0, 0, 0.2833]], "relaxed_in": "r²SCAN+rVV10", "starting_structure": "a calculated one, made by putting other elements into a structure from the Materials Project or the Crystallography Open Database and relaxing it with the learned potential PET-OMat", "slab": {"atoms": 33, "thickness_A": 11.3, "surface_cell": {"a": 4.37, "b": 21.68, "gamma": 90.0}}}, "ground_state": {"method": "r²SCAN+rVV10", "program": "dft", "energy_above_hull_meV_per_atom": 7, "magnetic_order": "none"}, "notes_on_the_results": {"notes": ["Another cut of this face gives 0.56 J/m², as the mean of its two sides.", "Another cut of this face gives 0.64 J/m².", "The remaining notes are on the crystal's structure and ground state.", "The ground state's bands, in r²SCAN+rVV10, touch or overlap only slightly, and that functional can close a real gap.", "Spin–orbit coupling takes the ground state's density of states at the Fermi level from 0.06 to 0.13 per eV per atom."]}, "run_times": {"this_property": ["The learned potential PET-OMat, first guess at the structure, which DFT may not use (11 atoms): 7 s on 4 vCPUs (AMD EPYC).", "The learned potential PET-OMat, screening and relaxations of candidate slabs, 3 runs (at most 128 atoms): from 74 s (1 face) to 6.2 min (15 faces) on 16 vCPUs, summing to 9.7 min.", "r²SCAN+rVV10 relaxation in a fixed cell, 7 runs (cell with vacuum): from 19 s (11 atoms, 81 k-points, 5 steps) to 11 min (66 atoms, 10 k-points, 12 steps) on 16 vCPUs, summing to 19 min.", "r²SCAN+rVV10 single point, 11 runs: from 6 s (11 atoms, 169 k-points, cell with vacuum) to 5.9 min (66 atoms, 21 k-points, cell with vacuum) on 16 vCPUs, summing to 14 min.", "Together these used 11 vCPU-hours.", "These runs were for 7 cuts of its faces together."]}}